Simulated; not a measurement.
{"formula": "Sr2BiNbO6", "space_group": "P4mm", "property": "relaxed structure and formation energy", "method": {"name": "r²SCAN", "program": "dft", "known_error": "On oxides and halides in our tests, it missed measured formation enthalpies by 0.07 eV per atom and volumes by 1% on average. Its competing phases and elements may have used any of our builds. Put on one zero, their energies agreed within 0.13 meV per atom in nine of ten, but about one magnetic run in fifty ended in another state."}, "notes": ["A learned potential took the relaxation's first steps, and DFT finished it. No distortion of lower symmetry was looked for, except any that an order of spins or orbitals brings, so the crystal may be unstable against one.", "The values with spin–orbit coupling rest on a further run, with no atom moved. All the others leave it out. In our tests on four compounds of Pb, formation energies lay 0.12 eV per atom below measured enthalpies on average without the coupling, and 0.03 below with it.", "The hull is built from a list of measured and predicted phases of these elements, in the same method. Most of those were relaxed by a learned potential and then loosely by DFT, which in a few left the potential's cell as it was.", "In our tests the cohesive energies of 22 transition metals missed by 0.4 eV per atom on average, and a compound carries its elements' errors in proportion.", "Without spin–orbit coupling, which lowers free atoms of Tl, Pb, Bi and Po, the cohesive energy is too high.", "A label such as O1 counts that element's sites, in the structure's order.", "The formation energy is relative to fcc Sr (ferromagnetic in r²SCAN, unlike the real metal; the moments lower that metal by about 8 meV per Sr atom), rhombohedral Bi, bcc Nb and O₂ molecules.", "With spin–orbit coupling a gap in r²SCAN is usually too narrow, so it needn't be nearer the real one than the gap without."], "structure": {"cell": {"a": 5.82, "c": 4.813}, "sites": [["Sr", "2c", 0.5, 0, 0], ["Bi", "1a", 0, 0, 0.4258], ["Nb", "1b", 0.5, 0.5, 0.4224], ["O", "1a", 0, 0, 0.8746], ["O", "1b", 0.5, 0.5, 0.8048], ["O", "4d", 0.2725, 0.2725, 0.3076]], "relaxed_in": "r²SCAN", "before_relaxation": {"source": "a calculated one from the Alexandria database", "space_group": "P4mm", "cell": {"a": 5.851, "c": 5.018}, "sites": [["Sr", "2c", 0.5, 0, 0], ["Bi", "1a", 0, 0, 0.4226], ["Nb", "1b", 0.5, 0.5, 0.4116], ["O", "1a", 0, 0, 0.8538], ["O", "1b", 0.5, 0.5, 0.7826], ["O", "4d", 0.2714, 0.2714, 0.292]]}}, "values": {"formation_energy_eV_per_atom": -2.613, "energy_above_hull_meV_per_atom": 120, "cohesive_energy_eV_per_atom": 5.55, "band_gap_eV": 2.48, "gap_is_direct": false, "least_direct_gap_eV": 2.65, "density_g_per_cm3": 5.84, "volume_Å3_per_atom": 16.3, "magnetic_order": "none", "formation_energy_with_spin_orbit_eV_per_atom": -2.564, "band_gap_with_spin_orbit_eV": 1.94, "least_direct_gap_with_spin_orbit_eV": 2.0, "dimensions_of_bonding": 3, "is_polar": true, "nearest_neighbours_Å": {"Nb–O": 1.84, "Bi–O": 2.16, "Sr–O": 2.54}, "neighbours": {"Sr": "8 O (4 at 2.54, 2 at 2.97 and 2 at 3.06 Å)", "Bi": "6 O (1 at 2.16, 4 at 2.31 and 1 at 2.65 Å)", "Nb": "5 O (1 at 1.84 and 4 at 1.95 Å) [NbO₅ square pyramid]", "O1": "2 Bi at 2.16 and 2.65 Å (180° apart) and 4 Sr at 2.97 Å", "O2": "1 Nb at 1.84 Å and 4 Sr at 3.06 Å", "O3": "1 Nb at 1.95 Å, 1 Bi at 2.31 Å and 2 Sr at 2.54 Å"}, "shortest_distances_of_other_pairs_Å": {"Sr–Nb": 3.55, "Sr–Bi": 3.56}, "lowest_mixture_of_other_formulas": [{"formula": "Sr5Nb4O15", "space_group": "P-3c1", "share_of_atoms": 0.6, "formation_energy_eV_per_atom": -3.215, "structure_is_from": "the Materials Project"}, {"formula": "Sr2Bi2O5", "space_group": "Pnma", "share_of_atoms": 0.225, "formation_energy_eV_per_atom": -2.13, "structure_is_from": "the Materials Project"}, {"formula": "SrBi2O4", "space_group": "C2/m", "share_of_atoms": 0.175, "formation_energy_eV_per_atom": -1.855, "structure_is_from": "the Materials Project"}], "energy_above_that_mixture_meV_per_atom": 120}, "notes_on_the_results": {"notes": ["Through its 8 O, Sr shares faces with 4 Sr and 2 Bi, edges with 2 Nb, and corners with 4 Sr, 2 Bi and 2 Nb. Through its 6 O, Bi shares faces with 4 Sr, and corners with 4 Sr, 2 Bi (Bi–O–Bi 180°) and 4 Nb. Through its 5 O, Nb shares edges with 4 Sr, and corners with 4 Sr and 4 Bi.", "Another structure of this formula, one from the Materials Project in space group Pn-3, lies 42 meV per atom below the crystal. That structure has a formation energy of −2.655 eV per atom and 14.9 Å³ per atom, and is listed with 40 atoms in its primitive cell. On its own mesh of k-points, that structure's gap is 2.6 eV in r²SCAN.", "No moments survive from a start with parallel spins.", "The band gap is indirect, from A to a point near k = (0.26, 0, 0). The least direct gap lies at a point near k = (0.07, 0, 0.5). Here k is in the reciprocal axes of the conventional cell.", "Without spin–orbit coupling, a wide gap in r²SCAN of an oxide of Bi is typically within about 10% of the measured edge of absorption."]}, "run_times": {"relaxation_and_ground_state": ["The learned potential PET-MAD, first guess at the structure, which DFT may not use (10 atoms): 18 s on 4 vCPUs (Intel Xeon).", "r²SCAN single point, 3 runs (10 atoms): from 6 s (36 k-points) to 11 s (250 k-points) on 4 vCPUs (AMD EPYC), summing to 27 s.", "r²SCAN relaxation (10 atoms, 54 k-points, 7 steps): 13 s on 4 vCPUs (AMD EPYC).", "r²SCAN single point with band energies, 3 runs (10 atoms, 54 k-points): from 7 s (bands at 7 k-points) to 19 s (bands at 60 k-points) on 4 vCPUs (AMD EPYC), summing to 35 s.", "r²SCAN+SOC single point with band energies (10 atoms, 36 k-points, bands at 12 k-points): 21 s on 4 vCPUs (AMD EPYC).", "r²SCAN+SOC single point with band energies (10 atoms, 36 k-points, with a search for the band edges over many further k-points): 9 s on 16 vCPUs (AMD EPYC).", "Together these used 10 vCPU-minutes."]}}